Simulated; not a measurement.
{"material": "amorphous Zr₂Al₂O₇", "defect": "holes trapped by the film itself, singly and as a closed-shell pair", "method": "These results are calculated by density functional theory, in the hybrid HSE06 unless a key names another functional. The film is modelled by 6 periodic cells, with no surface, which were chosen from 8 for a low energy and a wide gap. First the learned potential PET-MAD-S 1.6 quenched them from the melt at about 60 K/ps, with springs to keep hot anions from pairing. r²SCAN then aged each by keeping whichever of over 100 local disturbances lowered it, and r²SCAN+rVV10 relaxed it to zero stress. Plain r²SCAN then relaxed its atoms once more. Each site is one cell, with the deepest trap that was found in it at each charge. A pair can lie elsewhere than a single carrier, or switch several bonds, so U needn't be one trap's. Our plane-wave PAW DFT code relaxed each charge at fixed volume and spin, first in r²SCAN (500 eV) from distorted starts and from the neighbouring charges' structures, and then in HSE06 (450 eV) from the best of those, at Γ. Spin–orbit coupling and zero-point motion are left out. Charged cells have Kumagai and Oba's correction, and vertical levels that of Gake et al., both in our own code, with the film's dielectric constants from perturbation theory in r²SCAN, at Γ in one to three of its cells.", "known_error": "In our tests, mostly on vacancies, H and main-group guests in oxides and nitrides, a site's thermodynamic level in HSE06 moved by 0.05 eV in VASP at the same structures (root mean square), by 0.2 in a cell four times as large, and by 0.2 with 60% more starts, which moved a mean of six sites by 0.1. Most hardly moved, and a few by 1 eV or more. Those starts moved HSE06's vertical levels by 0.4 eV, and formation energies in both HSE06 and r²SCAN by 0.2, apart from two sites in Si₃N₄. Where we compared them, HSE06's gaps of such cells lay from about 1.5 eV under measured ones (SiO₂ and AlN) to about 1 over (Nb₂O₅), so whether a level near an edge is in a real film's gap isn't settled.", "check_against_measurements": "In HSE06, eleven vertical levels in amorphous oxides were 0.9 eV from measured absorption, photoemission and detrapping energies (root mean square), which misses our bar of 0.6, though an absorption also has the attraction that these leave out. The error in a change was 1.2 eV, against 2.1 for predicting none. HSE06's thermodynamic levels in two silicate glasses failed against redox potentials in melts: under 80% of pairs were in order, and changes were worse than predicting none. A melt compensates each charge and these cells don't, and the errors follow the defect's charge, by about 1 eV for each unit.", "definitions": "A level is the Fermi level at which two relaxed charges are equal in energy, whatever barrier lies between them. A vertical level keeps the atoms of its first charge, and has no attraction between electron and hole. Each method's edges are its own highest filled and lowest empty levels of the same cell with nothing added. They can be tail states, and they and the film's own traps can lie on the miscoordinated atoms that a fast quench leaves. U is the level at which a charge gains an electron less that at which it loses one. A carrier counts as spread if under about half of it lies in a sphere of 15 atoms' volume. So small a cell can't hold a shallow, hydrogen-like state. A state with no unpaired electron is spin-restricted. Each method has its own state of each charge, which is the lowest that it found, except that one with a spread carrier has to be 0.7 eV lower to count. Charges that weren't tried can be lower, as the film itself can trap further carriers. A bond is any contact within 0.45 Å of the covalent radii's sum that no third atom bridges at over 80°. An atom's spin or share is that in its Voronoi cell.", "charges_tried": ["+2", "+1", "0"], "site": "5 of 6", "the_host_cells_atoms_by_number_of_bonds_in_r2scan": {"Al": {"4": 6, "5": 8, "6": 6}, "O": {"2": 1, "3": 45, "4": 22, "5": 2}, "Zr": {"5": 1, "6": 5, "7": 12, "8": 2}}, "structure_before_relaxing_made_from_the_r2scan_host": {"lattice_angstrom": [[10.869, -0.009, 0.049], [-0.009, 10.993, -0.006], [0.049, -0.006, 10.431]], "positions_angstrom": {"Al1": [4.54, 2.2, 2.85], "Al2": [7.23, 6.58, 1.4], "Al3": [8.77, 4.85, 7.53], "Al4": [7.01, 7.08, 8.87], "Al5": [2.07, 6.8, 0.19], "Al6": [7.71, 7.57, 6.02], "Al7": [2.4, 2.73, 5.15], "Al8": [10.61, 6.17, 1.85], "Al9": [3.78, 3.19, 8.09], "Al10": [0.81, 1.35, 6.95], "Al11": [2.2, 9.69, 9.17], "Al12": [6.32, 4.21, 2.94], "Al13": [1.89, 7.08, 7.37], "Al14": [0.9, 4.27, 7.18], "Al15": [6.48, 4.08, 9.86], "Al16": [10.73, 0.27, 9.33], "Al17": [2.63, 1.6, 0.32], "Al18": [9.0, 5.16, 4.29], "Al19": [6.86, 0.26, 3.56], "Al20": [4.09, 6.06, 8.89], "O21": [10.3, 10.08, 3.22], "O22": [1.22, 5.75, 6.29], "O23": [7.69, 0.36, 1.95], "O24": [5.91, 7.18, 5.48], "O25": [10.47, 1.78, 8.33], "O26": [1.42, 1.98, 3.73], "O27": [4.53, 3.98, 2.56], "O28": [4.63, 10.39, 7.67], "O29": [9.18, 8.86, 5.87], "O30": [0.25, 7.78, 7.9], "O31": [10.21, 2.39, 2.43], "O32": [8.55, 1.32, 4.14], "O33": [1.42, 8.1, 5.55], "O34": [4.32, 8.1, 2.23], "O35": [5.29, 10.44, 3.0], "O36": [7.63, 3.9, 8.44], "O37": [5.32, 7.36, 8.68], "O38": [1.88, 6.07, 2.02], "O39": [0.51, 9.73, 10.02], "O40": [10.82, 4.63, 1.04], "O41": [3.54, 6.63, 4.18], "O42": [6.42, 0.64, 5.35], "O43": [9.19, 2.91, 10.43], "O44": [3.74, 6.48, 6.97], "O45": [0.26, 7.19, 0.34], "O46": [8.87, 6.48, 2.0], "O47": [2.47, 8.55, 0.35], "O48": [7.41, 9.53, 4.18], "O49": [6.85, 8.86, 7.02], "O50": [2.08, 10.28, 2.38], "O51": [0.95, 1.31, 10.34], "O52": [6.52, 2.17, 9.91], "O53": [3.2, 10.86, 10.04], "O54": [3.78, 2.18, 9.52], "O55": [10.35, 4.6, 8.26], "O56": [3.42, 3.81, 6.41], "O57": [3.84, 1.22, 1.6], "O58": [3.95, 1.98, 4.45], "O59": [6.32, 2.14, 3.16], "O60": [8.75, 4.31, 5.85], "O61": [2.49, 1.23, 6.31], "O62": [0.74, 2.95, 6.05], "O63": [5.01, 1.94, 7.36], "O64": [8.09, 3.92, 3.42], "O65": [10.67, 5.2, 3.64], "O66": [2.02, 3.2, 0.94], "O67": [2.32, 4.39, 4.16], "O68": [6.96, 5.92, 10.2], "O69": [0.12, 7.64, 2.97], "O70": [9.61, 9.98, 8.11], "O71": [7.2, 0.06, 8.56], "O72": [9.12, 0.4, 10.19], "O73": [4.91, 4.48, 8.81], "O74": [3.83, 6.16, 0.27], "O75": [8.26, 1.65, 6.8], "O76": [1.89, 3.52, 8.45], "O77": [9.44, 9.06, 1.13], "O78": [2.25, 6.23, 8.94], "O79": [1.17, 10.76, 7.96], "O80": [8.04, 6.51, 7.5], "O81": [5.61, 10.26, 0.19], "O82": [6.89, 3.91, 1.23], "O83": [6.0, 4.2, 4.88], "O84": [10.73, 0.31, 5.83], "O85": [6.07, 6.02, 2.65], "O86": [2.76, 8.61, 7.89], "O87": [4.41, 9.47, 5.24], "O88": [7.09, 8.33, 1.95], "O89": [8.47, 6.82, 4.56], "O90": [7.97, 8.31, 9.63], "Zr91": [5.14, 0.71, 9.17], "Zr92": [10.55, 0.92, 3.88], "Zr93": [4.37, 0.57, 5.95], "Zr94": [3.9, 10.02, 1.46], "Zr95": [7.96, 10.5, 6.7], "Zr96": [8.28, 1.89, 8.83], "Zr97": [4.37, 5.26, 5.45], "Zr98": [0.68, 9.19, 1.63], "Zr99": [0.15, 9.37, 6.51], "Zr100": [9.99, 8.29, 9.5], "Zr101": [1.05, 3.66, 2.59], "Zr102": [7.61, 10.09, 0.36], "Zr103": [0.35, 3.29, 9.92], "Zr104": [8.88, 8.44, 3.13], "Zr105": [4.71, 8.46, 6.99], "Zr106": [7.42, 2.65, 5.23], "Zr107": [8.27, 2.4, 1.75], "Zr108": [3.98, 5.94, 2.19], "Zr109": [5.53, 8.5, 3.76], "Zr110": [1.43, 6.46, 4.34]}}, "gap_in_hse06_ev": 4.98, "gap_in_r2scan_ev": 3.8, "levels": [{"charges": "+2/+1", "above_valence_edge_in_hse06_ev": 1.07, "below_conduction_edge_in_hse06_ev": 3.91, "above_valence_edge_in_r2scan_ev": 0.01}, {"charges": "+1/0", "above_valence_edge_in_hse06_ev": 0.78, "below_conduction_edge_in_hse06_ev": 4.2, "above_valence_edge_in_r2scan_ev": 0.14}, {"charges": "+2/0", "above_valence_edge_in_hse06_ev": 0.92, "below_conduction_edge_in_hse06_ev": 4.05, "above_valence_edge_in_r2scan_ev": 0.07}], "vertical_levels": [{"from_charge": "+2", "to_charge": "+1", "above_valence_edge_in_hse06_ev": 4.66, "below_conduction_edge_in_hse06_ev": 0.32}, {"from_charge": "+1", "to_charge": "0", "above_valence_edge_in_hse06_ev": 2.38, "below_conduction_edge_in_hse06_ev": 2.6}], "u_by_charge_in_hse06_ev": {"+1": -0.29}, "states_in_hse06": [{"charge": "+2", "unpaired_electrons": 0, "carriers": "bound", "lowest_of_the_charges_tried_at_fermi_levels": "below 0.92 eV", "correction_included_in_hse06_ev": 0.42, "new_bonds_between_anions": ["O43–O72 at 1.45 Å"], "trapped_pairs": [{"what": "two holes, in a new bond", "mainly_on": [{"atom": "O43", "bonds": "O at 1.45, Zr at 2.16, Zr at 2.19, Zr at 2.42 Å"}, {"atom": "O72", "bonds": "O at 1.45, Al at 1.94, Zr at 2.17, Zr at 2.57 Å"}]}], "unpaired_electrons_tried_in_either_method": [0], "starts": {"HSE06": 2, "r²SCAN": 10}, "largest_force_ev_per_angstrom": 0.017, "relaxed_positions_of_atoms_that_moved_over_0.15_angstrom": {"Al16": [10.85, 0.31, 9.24], "O29": [9.14, 8.92, 6.03], "O36": [7.81, 3.92, 8.61], "O40": [10.69, 4.53, 0.98], "O43": [9.33, 2.2, 10.58], "O70": [9.62, 10.1, 8.27], "O71": [7.25, 0.03, 8.71], "O72": [9.29, 0.78, 10.28], "Zr102": [7.48, 9.98, 0.4], "Zr103": [0.5, 3.3, 9.84], "Zr107": [8.22, 2.34, 2.06]}}, {"charge": "+1", "unpaired_electrons": 1, "carriers": "bound", "correction_included_in_hse06_ev": 0.1, "atoms_with_most_spin": [{"atom": "O43", "spin": 0.56, "bonds": "Zr at 2.12, Zr at 2.13, Zr at 2.22 Å"}, {"atom": "O72", "spin": 0.39, "bonds": "Al at 1.88, Zr at 2.16, Zr at 2.20 Å"}], "other_minima": [{"uncorrected_energy_over_this_in_hse06_ev": 0.17, "unpaired_electrons": 1}, {"uncorrected_energy_over_this_in_hse06_ev": 0.35, "unpaired_electrons": 1}, {"uncorrected_energy_over_this_in_hse06_ev": 0.45, "unpaired_electrons": 1}], "unpaired_electrons_tried_in_either_method": [1], "starts": {"HSE06": 6, "r²SCAN": 9}, "largest_force_ev_per_angstrom": 0.023, "relaxed_positions_of_atoms_that_moved_over_0.15_angstrom": {"O43": [9.24, 2.7, 10.5], "O72": [9.15, 0.56, 10.22], "Zr107": [8.24, 2.35, 1.92]}}, {"charge": "0", "unpaired_electrons": 0, "lowest_of_the_charges_tried_at_fermi_levels": "above 0.92 eV", "unpaired_electrons_tried_in_either_method": [0], "starts": {"HSE06": 2, "r²SCAN": 3}, "largest_force_ev_per_angstrom": 0.016}]}